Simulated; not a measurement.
{"formula": "YNiAl6", "space_group": "P4/mmm", "property": "plasma frequency and Fermi velocity", "method": {"name": "r²SCAN", "program": "The DFT code and BoltzTraP2 26.3.1", "known_error": "In our tests on 28 metals, its plasma frequencies missed the measured ones by 13% in the median and were mostly too high, most of all in the magnets Fe and FeSn, at 1.7 and 2.6 times the measured."}, "notes": ["BoltzTraP2 interpolated the bands from 354 irreducible k-points. The sums over the Fermi surface are at 300 K, without spin–orbit coupling. The plasma frequency is Drude's, unscreened. All electrons are taken to have one mean free path λ, which isn't calculated. Correlations that make electrons heavier are left out."], "structure": {"cell": {"a": 4.1, "c": 8.461}, "sites": [["Y", "1a", 0, 0, 0], ["Ni", "1b", 0, 0, 0.5], ["Al", "2h", 0.5, 0.5, 0.1463], ["Al", "4i", 0, 0.5, 0.3415]], "relaxed_in": "r²SCAN", "starting_structure": "a calculated one from the Alexandria database"}, "values": {"plasma_frequency_eV": 4.39, "rms_fermi_velocity_1e5_m_per_s": 8.75, "resistivity_times_mean_free_path_1e-16_ohm_m2": 23.5, "lowest_plasma_frequency_eV": 4.39, "highest_plasma_frequency_eV": 4.4, "resistivity_times_mean_free_path_along_best_axis_1e-16_ohm_m2": 21.4, "resistivity_times_mean_free_path_along_worst_axis_1e-16_ohm_m2": 24.7}, "ground_state": {"method": "r²SCAN", "program": "dft", "energy_above_hull_meV_per_atom": 50, "magnetic_order": "none"}, "notes_on_the_results": {"notes": ["The plasma frequency is 4.39 eV in the ab plane and 4.40 along c, with a root mean square of 4.39. On their own k-mesh, these sums have 0.17 states per eV and atom at the Fermi level.", "The resistivity times λ is 24.7 × 10⁻¹⁶ Ω m² in the ab plane and 21.4 along c, with a harmonic mean of 23.5."]}, "run_times": {"this_property": ["r²SCAN single point with band energies, 2 runs (8 atoms, 294 k-points): 13 s (bands at 65 k-points) and 14 s (bands at 147 k-points) on 4 vCPUs (AMD EPYC).", "r²SCAN single point with band energies, 3 runs (8 atoms, 294 k-points): from 7 s to 7 s (both of those: bands at 320 k-points) on 16 vCPUs (AMD EPYC), summing to 21 s.", "BoltzTraP2, band interpolation and Boltzmann transport, 3 runs (8 atoms, 4 bands): from 8 s (65 irreducible k-points) to 11 s (354 irreducible k-points) on 4 vCPUs (AMD EPYC), summing to 27 s.", "Together these used 9.2 vCPU-minutes."]}}